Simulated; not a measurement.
{"formula": "NpI3Cl", "space_group": "Cmcm", "property": "a calculation that gave no result", "of": {"calculation": "an absorption spectrum", "settings": {"gap": "HSE06", "wavelength": 589, "thickness": 500}}, "method": {"name": "an absorption spectrum, for the crystal as relaxed in r²SCAN+rVV10", "program": "dft"}, "notes": ["The remaining notes are on the crystal's structure and ground state.", "A partly filled 5f shell has several states in r²SCAN, and a calculation can end in one that is up to 0.1 eV per atom above the lowest, with another gap and another ranking of the magnetic orders.", "The ground state's moments on neptunium are the spins alone, without the orbital moments that spin–orbit coupling brings. The real moments on neptunium, and their order, may be quite different, or they may vanish.", "With moments on an open 5f shell, the gap in r²SCAN+rVV10 was typically one to two thirds of HSE06's in our tests, both without spin–orbit coupling, which may narrow them.", "With spin–orbit coupling a gap in r²SCAN+rVV10 is usually too narrow, so it needn't be nearer the real one than the gap without.", "r²SCAN+rVV10 can choose the wrong magnetic order, or give one to a crystal that really has none."], "caution": "The crystal's structure or ground state is in some doubt; see the notes after the results.", "structure": {"cell": {"a": 4.399, "b": 17.022, "c": 11.018}, "sites": [["Np", "4c", 0, 0.1238, 0.25], ["I", "4c", 0, 0.9535, 0.25], ["I", "8f", 0, 0.3759, 0.5555], ["Cl", "4c", 0, 0.2698, 0.25]], "relaxed_in": "r²SCAN+rVV10", "starting_structure": "a calculated one from the Alexandria database"}, "ground_state": {"method": "r²SCAN+rVV10", "program": "dft", "energy_above_hull_meV_per_atom": 83, "magnetic_order": "antiferromagnetic", "kind_of_order_is_decided_in_this_method": false}, "notes_on_the_results": {"notes": ["The electrons settled in another state when the spectrum was calculated.", "The remaining notes are on the crystal's structure and ground state.", "The ground state's band edges weren't searched for again with spin–orbit coupling, so its gap with that may be too wide.", "Its orders lie further apart than couplings of spins could put them, mostly by their fillings of the 5f orbitals, so the order is in doubt."]}, "run_times": {"this_calculation": ["r²SCAN+rVV10 single point with independent-particle optics (20 atoms, 96 k-points, 1 k-point for the optics, 84 empty bands, spin-polarised): 13 min on 32 vCPUs (Intel Xeon)."]}}